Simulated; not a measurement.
{"formula": "TaTeO5", "space_group": "P1", "property": "piezoelectric response", "method": {"name": "r²SCAN, from the Berry phases and stresses of strained cells, the Born charges and the vibrations at Γ, at 0 K", "program": "dft", "known_error": "In our tests of r²SCAN on three crystals like wurtzite, d₃₃ was 2 to 20% from the measured one, and a soft crystal's coefficients, or those whose electrons' and atoms' parts largely cancel, can be much further off."}, "notes": ["The coefficients are the independent ones of one domain, in Voigt's notation, with x along a and y in the plane of a and b. e is for a held strain, and d for a free crystal. Both change sign in the inverted crystal.", "The values leave out spin–orbit coupling.", "The remaining notes are on the crystal's structure and ground state.", "The gap in r²SCAN is typically 20 to 30% too narrow, by our tests."], "structure": {"cell": {"a": 4.83, "b": 5.51, "c": 7.335, "alpha": 69.7, "beta": 73.77, "gamma": 76.38}, "sites": [["Ta", "1a", 0, 0, 0], ["Ta", "1a", 0.0314, 1.002, 0.5026], ["Te", "1a", 0.4866, 0.5218, 0.7205], ["Te", "1a", 0.5301, 0.506, 0.2197], ["O", "1a", 0.1669, 0.6626, 0.1496], ["O", "1a", 0.1944, 0.8272, 0.7694], ["O", "1a", 0.206, 0.2958, 0.8259], ["O", "1a", 0.3372, 0.2081, 0.3904], ["O", "1a", 0.3469, 0.6736, 0.4727], ["O", "1a", 0.6279, 0.3913, 0.9635], ["O", "1a", 0.6537, 0.8955, 0.0303], ["O", "1a", 0.7609, 0.7517, 0.6135], ["O", "1a", 0.7664, 0.2618, 0.6134], ["O", "1a", 0.9585, 0.0853, 0.2426]], "relaxed_in": "r²SCAN", "starting_structure": "a calculated one from the Alexandria database"}, "values": {"largest_longitudinal_e_C_per_m2": 1.91, "largest_longitudinal_d_pC_per_N": 12.9, "largest_shear_d_pC_per_N": 17.7, "size_of_hydrostatic_d_pC_per_N": 7.3, "largest_longitudinal_g_mV_m_per_N": 53.1, "largest_thickness_coupling_k2_percent": 6.2, "largest_shear_thickness_coupling_k2_percent": 5.8, "largest_clamped_film_e31f_C_per_m2": 1.71, "largest_harvesting_figure_GPa": 18.7, "e_C_per_m2": {"e11": -0.62, "e12": -0.91, "e13": -0.83, "e14": 0.54, "e15": 0.5, "e16": -0.74, "e21": -0.01, "e22": -1.22, "e23": -1.08, "e24": 0.53, "e25": -0.47, "e26": 0.38, "e31": 0.38, "e32": 1.15, "e33": 0.09, "e34": -0.1, "e35": -0.11, "e36": -0.64}, "d_pC_per_N": {"d11": -0.9, "d12": -0.7, "d13": -3.2, "d14": 2.9, "d15": 3.7, "d16": -5.3, "d21": 5.9, "d22": -7.0, "d23": -2.8, "d24": 10.3, "d25": -8.0, "d26": 6.3, "d31": -0.1, "d32": 5.7, "d33": -1.7, "d34": -3.1, "d35": -0.4, "d36": -9.4}}, "ground_state": {"method": "r²SCAN", "program": "dft", "energy_above_hull_meV_per_atom": 64, "magnetic_order": "none"}, "notes_on_the_results": {"notes": ["Elastic constants, with the atoms free and no field: C₁₁ = 140, C₁₂ = 98.3, C₁₃ = 62.4, C₂₂ = 274, C₂₃ = 120, C₃₃ = 285, C₄₄ = 121, C₅₅ = 79.9 and C₆₆ = 95.9 GPa, among others.", "The longitudinal e is largest in size along (x, y, z) = (0.00, −0.87, 0.50), at +1.91 C/m². Of that, −0.03 comes from the electrons with the atoms held, and +1.94 from the atoms' shifts.", "A plate's most nearly longitudinal thickness vibration has a coupling k² of up to 6.2%, with the plate's normal along (x, y, z) = (0.50, −0.73, 0.45). Along it, the static permittivity with the cell held is 21.3, and the stiffness against stretching is 203 GPa. A shear thickness vibration's k² is up to 5.8%, with the normal along (x, y, z) = (−0.18, −0.85, 0.49). Its motion is along (x, y, z) = (0.92, −0.32, 0.22), with an e of 1.24 C/m² in size and a stiffness at zero field of 78.0 GPa. The static permittivity along that normal is 36.1.", "In a film that its substrate holds in the plane, the transverse coefficient e₃₁,f, which is the charge on its faces for a stretch in the plane, is up to 1.71 C/m² in size, with the film's normal along (x, y, z) = (0.75, −0.54, 0.39). With that normal, e₃₁,f is −1.71 C/m² for a stretch along (x, y, z) = (0.66, 0.56, −0.50), against −0.37 for one across that. Of the −1.71, +0.19 comes from the electrons with the atoms held, and −1.90 from the atoms' shifts. The harvesting figure e₃₁,f²/ε is up to 18.7 GPa, with the normal along (x, y, z) = (0.76, −0.53, 0.38), where the film's relative permittivity is 17.7.", "In size, the largest longitudinal d is 12.9 pC/N, along (x, y, z) = (0.24, −0.85, 0.46). The largest voltage coefficient g of a plate with electrodes on its faces, which is d over the free crystal's permittivity, both along its normal, is 53.1 mV m/N, along (x, y, z) = (0.48, −0.75, 0.45). The largest shear coefficient of any cut is 17.7 pC/N in size, with the field along (x, y, z) = (−0.38, −0.81, 0.45), and the shear in a plane that contains the field. The hydrostatic coefficient, which is the polarisation that an equal pressure on all sides gives, is 7.3 pC/N in size."]}, "run_times": {"this_property": ["r²SCAN DFPT Γ-point phonons, permittivity and Born charges with their ground state (14 atoms, 96 k-points, further k-points of its own for the field's response): 98 s on 16 vCPUs (Intel Xeon).", "r²SCAN single point with Berry-phase polarisation, 13 runs (14 atoms, 100 k-points): 19 to 34 s each on 4 vCPUs (Intel Xeon), summing to 6.5 min.", "Together these used 52 vCPU-minutes."]}}